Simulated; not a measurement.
{"property": "capture of carriers at a defect's level", "host": "β-Ga₂O₃", "formula": "Ga2O3", "space_group": "C2/m", "defect": "Be on a site of Ga next to Cl on a site of O", "symbol": "Be_Ga–Cl_O", "level": "(+2/+1)", "lies_on": "site 1 of Ga's 2 kinds (4 O at a mean 1.84 Å in the crystal) and site 1 of O's 3 kinds (3 Ga at a mean 1.91 Å in the crystal)", "method": "Every value is calculated by DFT, and not measured, in our plane-wave PAW DFT code. Each is under its method's name: the screened hybrid HSE06; DD-r²SCAN, which is r²SCAN with a share of 1/ε∞ = 0.265 of unscreened exact exchange; the middle-range hybrid HISS; or plain r²SCAN, whose gap is too narrow. The cell has 170 sites, on r²SCAN's lattice, with one mean-value k-point and smooth cutoffs centred on 510 eV (HSE06 and HISS) and 540 eV (DD-r²SCAN and r²SCAN). Each charge's start came from a search of many sites, shapes and spins in r²SCAN and HSE06, on an earlier build. HSE06 relaxed those starts. To find two states that a downhill path joins, one charge's structure is then given the other charge and relaxed. Each method relaxed both states at those spins, and followed each along the line through the minima, with closed shells kept unpolarised. Lower electronic states were searched for at both minima's structures, and not at the other points. The points take a looser SCF tolerance than the default, which moved a test's energy by under 0.2 meV. Where the carrier leaves its orbital on the defect, the difference of the two curves is extended as a straight line. Levels have Kumagai and Oba's correction (Phys. Rev. B 89, 195205), and count from that method's own band edges. The ions beyond the cell are added, as a second vibration that a point charge displaces, to the relaxation energies, Huang–Rhys factors, light, barriers and cross-sections. Cross-sections follow Alkauskas, Yan and Van de Walle (Phys. Rev. B 90, 075202), on each method's anharmonic curves. All take HSE06's electron–phonon coupling with the bands within 26 meV of the edge, uncorrected for the cell's charge, and a point charge's Sommerfeld factor at HSE06's harmonic mean mass. That analysis is by our own code. There is no spin–orbit coupling, dispersion term, vibrational entropy or narrowing of the gap by vibrations.", "lab_check": {"result": "This kind missed most of the marks that were set before it was compared with measurements. Only its levels passed. The figures are HSE06's, mostly for Si, Ge and GaN, and no gate oxide or silicon nitride was checked.", "levels": "Passed in HSE06 and DD-r²SCAN, and missed in the other two. 55 of 57 were found, and missed by 0.13 eV on average (10% of the gap), and by up to 0.67. DD-r²SCAN's missed by 0.13, HISS's by 0.18 and r²SCAN's by 0.28. Differences within a host missed by 0.14 eV, which is 90% of their mean size, though those over 0.2 eV had the right sign in 93% of pairs. The only three in oxides (Ga₂O₃ and ZnO) were all about 0.4 eV too shallow (34 to 71% of their depth). HSE06's gaps of GaN and AlN are 8% too narrow, and the other hybrids' 5 to 16% too wide. Oxides' gaps may be further off.", "relaxation_energies": "Missed. 20 were too large by 0.17 eV on average (53% of the measured mean), as an offset and not a factor, and the other hybrids' were larger still. In GaN about 0.07 eV of that comes from how the measured ones are defined. Changes within a host were good to 28%, and those over 0.1 eV had the right sign in 96% of pairs. Ten phonon energies were 37% too low, largely as they leave out the ions beyond the cell.", "light": "Missed. All 16 energies were too low, by 0.45 eV on average (17%; DD-r²SCAN's missed by 12% and HISS's by 11%) and by up to 1.3 in ZnO, though changes over 0.2 eV within a host all had the right sign. Ten widths in GaN were within 11% on average, but their order was unreliable.", "cross_sections": "Missed badly. 30 of 44 got a value. The 16 that release under three times their relaxation energy were off by a median factor of 10, and by up to 10⁵. The other 14 were off by a median factor of about 6,000, and by up to 10¹⁰ or more, nearly all too low, as were all 7 at attractive centres.", "barriers": "Missed. The cross-sections' own had a value for only 11, which missed by 0.02 eV on average, or as much as their size. Of the 16 classical barriers on the curves, 8 were under 0.1 eV, and the rest were 0.12 to 2.3 eV. So a high barrier or a small cross-section here doesn't show that the real capture is slow."}, "known_error": "A random sample, of 69 levels of 25 defects, was repeated in HSE06 in a cell about twice as large, at one k-point. In gaps over 2 eV the levels moved by 0.3% of the gap on average, the relaxation energies by 1.5% of their mean and the barriers by 5% of theirs. In narrower gaps those were 1.3%, 7% and 27%, the last mostly in a few cases. Cross-sections typically moved under twofold, but at worst by over 10⁵ (in Ge). By the later, fuller set of those repeats, about one in nine distances between the minima, and one in seven Huang–Rhys factors, moved by 10% or more. Searching 26 crossings in all coordinates changed their barriers by about 20% of their mean, and lowered 5 by over 0.1 eV. In a small cell, VASP's HSE06 repeated 172 sums of the two relaxation energies to 0.3% of their mean in the wider gaps, and to 0.5% in the narrower. In one more it ended in another electronic state, and was 55% higher. A barrier that rests on an extended curve is rough. Searching 61 defects again, with three times the random moves, found a lower state at 7 of their 183 stable charges (4%).", "definitions": "Q is the mass-weighted distance along the straight line from the higher charge's minimum (x = 0) to the lower's (x = 1). A charge's relaxation energy is its energy at the other's structure above its own minimum. Its phonon energy is from the cell's curvature along Q about that minimum, and its Huang–Rhys factor counts the phonons in its relaxation. A barrier on the curves is the least classical energy at which the two states meet, with the carrier at its band's edge. Tunnelling or a crossing off the line can make a real activation energy far lower, and a repulsive centre's field adds to it. Marcus's is (released − λ)²/4λ, for the mean relaxation energy λ, where the two are within twofold. A capture is inverted if it releases more than the final charge's relaxation energy. Light's energies are vertical ones, between the level and that band's edge. They're given where they lie in the gap and both charges keep the carrier on the defect, and don't show that it glows. A width is at half height, for a Gaussian. It takes one vibration along the line for all those in the cell, and so is narrower than they would give wherever soft and stiff ones both take part. A cross-section is for direct capture by many phonons alone, into one final structure, and is the coefficient over √(3kT/m), with the density-of-states mass. It leaves out capture through excited or hydrogen-like states, other vibrations, Auger capture and light, so a real one can be far larger. The carrier is taken to be in its band, though many oxides trap holes by themselves. A host's atom between the sites, with an empty site beside it, has sometimes just swung aside by about 1 Å, with its bonds whole. A small v is a vacancy.", "notes_with_values_in_HSE06_unless_they_name_another_method": ["In this host HSE06 traps a hole with no defect, about 0.24 eV from its band's edge. So a defect binds one only by as much as its level is deeper than that.", "Some of these results are doubtful; see the notes after them."], "band_gap_eV": {"HSE06": 4.21, "DD-r²SCAN": 5.54, "HISS": 5.39, "r²SCAN": 3.02}, "level_above_valence_band_eV": {"HSE06": 0.6, "DD-r²SCAN": 0.99, "HISS": 1.15, "r²SCAN": -0.87}, "distance_between_the_minima_u½Å": {"HSE06": 4.28, "DD-r²SCAN": 4.51, "HISS": 4.56, "r²SCAN": 6.08}, "longest_move_of_an_atom_Å": {"HSE06": 0.71, "DD-r²SCAN": 0.74, "HISS": 0.75, "r²SCAN": 0.74}, "part_of_each_relaxation_energy_from_ions_beyond_the_cell_eV": 0.3, "states": [{"charge": 2, "net_spin_μB": 0, "structure_in_HSE06": "One Cl lies 0.80 Å from a 3-fold site of O, with 1 O at 1.65 Å, 1 Be at 2.32 Å and 1 Ga at 2.55 Å. One Be lies 0.66 Å from a 4-fold site of Ga, with 3 O at 1.57 to 1.62 Å and 1 Cl at 2.32 Å. Those two atoms are 2.32 Å apart. Of the host's other atoms, these have drawn apart: Ga–O from 1.94 to 2.85 Å.", "relaxation_is_a_rough_one_from_an_extended_curve_in": "r²SCAN", "relaxation_energy_eV": {"HSE06": 1.98, "DD-r²SCAN": 2.47, "HISS": 3.09, "r²SCAN": 0.83}, "phonon_energy_meV": {"HSE06": 83, "DD-r²SCAN": 87, "HISS": 92, "r²SCAN": 60}, "Huang_Rhys_factor": {"HSE06": 24.0, "DD-r²SCAN": 29.0, "HISS": 34.0, "r²SCAN": 13.0}}, {"charge": 1, "net_spin_μB": 1, "structure_in_HSE06": "One Cl lies 0.45 Å from a 3-fold site of O, with 1 Be at 2.22 Å, 2 Ga at 2.37 to 2.46 Å and 9 O at 2.69 to 3.00 Å. One Be lies 0.54 Å from a 4-fold site of Ga, with 3 O at 1.59 to 1.64 Å and 1 Cl at 2.22 Å. Those two atoms are 2.22 Å apart. Only an atom's twelve nearest neighbours are counted, and others may be as near as the last.", "relaxation_energy_eV": {"HSE06": 3.26, "DD-r²SCAN": 3.65, "HISS": 3.7, "r²SCAN": 3.45}, "phonon_energy_meV": {"HSE06": 31, "DD-r²SCAN": 34, "HISS": 34, "r²SCAN": 40}, "Huang_Rhys_factor": {"HSE06": 100.0, "DD-r²SCAN": 100.0, "HISS": 100.0, "r²SCAN": 84.0}}], "electron_capture": {"reaction": "Be_Ga–Cl_O(+2) + e⁻ → Be_Ga–Cl_O(+1)", "centre": "attractive", "energy_released_eV": {"HSE06": 3.61, "DD-r²SCAN": 4.55, "HISS": 4.24, "r²SCAN": 3.89}, "barrier_rests_on_an_extended_curve_in": "HSE06, DD-r²SCAN, HISS and r²SCAN", "barrier_on_the_curves_eV": {"HSE06": 0.02, "HISS": 0.04, "r²SCAN": 0.03}, "Marcus's_barrier_eV": {"HSE06": 0.09, "DD-r²SCAN": 0.18, "HISS": 0.05}, "emitted_light_eV": {"HSE06": 0.34, "DD-r²SCAN": 0.9, "HISS": 0.54, "r²SCAN": 0.44}, "no_cross_section": "No usable electron–phonon coupling was obtained."}, "hole_capture": {"reaction": "Be_Ga–Cl_O(+1) + h⁺ → Be_Ga–Cl_O(+2)", "centre": "repulsive", "energy_released_eV": {"HSE06": 0.6, "DD-r²SCAN": 0.99, "HISS": 1.15, "r²SCAN": -0.87}, "Marcus's_barrier_eV": {"HSE06": 0.39, "DD-r²SCAN": 0.35, "HISS": 0.37}, "absorbed_light_that_frees_the_carrier_eV": {"HSE06": 3.87, "DD-r²SCAN": 4.64, "HISS": 4.85, "r²SCAN": 2.58}, "doubts_on_the_cross_section": "A point charge overstates the repulsion of so heavy or weakly screened a carrier.", "direct_multiphonon_cross_section_at_300_K_cm²": {"HSE06": "under 1e-24", "DD-r²SCAN": "under 1e-24", "HISS": "under 1e-24", "r²SCAN": "under 1e-24"}, "in_HSE06": {"coupling_eV_per_u½Å": 0.023, "coupling_taken_at": "Be_Ga–Cl_O(+2)", "Sommerfeld_factor_at_300_K": 1.4e-05}}, "agreement_between_methods": {"the_level_lies": {"in the gap's lower half": "HSE06, DD-r²SCAN and HISS", "outside the gap": "r²SCAN"}, "the_lower_barrier_on_the_curves_is": {"the electron's": "HSE06, DD-r²SCAN, HISS and r²SCAN"}, "the_electron's_capture_is": {"inverted": "HSE06, DD-r²SCAN, HISS and r²SCAN"}, "the_hole's_capture_is": {"not inverted": "HSE06, DD-r²SCAN, HISS and r²SCAN"}, "range_of_λ_among_the_hybrids_as_percent_of_its_mean": 26}, "atoms_in_HSE06": {"orbital_that_takes_the_carrier": "By Löwdin's projections at x = 0.5 and one k-point, which can make like atoms differ, it has 42% on O4 (mostly p) and 32% on Cl1 (mostly p), and 4% on the half of the atoms that is furthest from the defect.", "bonds_and_near_distances_that_change_most_Å_from_+2_to_+1": ["O4–Cl1 1.652 → 2.694", "Ga4–O4 2.851 → 2.133", "Ga2–Cl1 2.892 → 2.459", "Ga1–Cl1 2.546 → 2.375", "Ga3–O4 2.218 → 2.101", "Cl1–Be1 2.318 → 2.224"], "columns": "atom | place at x = 0, in Å from the defect's middle | move to x = 1, in Å | moments at x = 0 and 1, in μB | Bader charges likewise", "nearest_atoms": ["Cl1 | -0.61 0.13 -0.98 | 0.24 -0.21 -0.18 | 0.00 0.09 | 0.14 -0.65", "Be1 | 0.61 -0.13 0.98 | -0.03 -0.02 -0.13 | 0.00 0.00 | 1.75 1.75", "O1 | 1.34 -1.48 0.66 | 0.03 -0.04 0.05 | 0.00 0.00 | -1.46 -1.45", "O2 | 1.38 1.23 0.74 | 0.01 -0.01 -0.02 | 0.00 0.00 | -1.46 -1.45", "O3 | -0.82 -0.17 1.73 | -0.01 0.01 -0.04 | 0.00 0.00 | -1.46 -1.46", "O4 | -2.01 0.92 -0.59 | -0.49 0.41 0.30 | 0.00 0.77 | -0.91 -0.82", "Ga1 | 0.41 1.55 -2.83 | -0.03 -0.05 0.07 | 0.00 0.00 | 2.01 2.01", "Ga2 | 0.38 -1.85 -2.83 | -0.02 0.05 0.08 | 0.00 0.01 | 2.00 2.01", "Ga3 | -2.78 -0.30 1.09 | 0.02 0.05 -0.03 | 0.00 0.00 | 2.04 2.05", "Ga4 | -2.81 3.03 1.15 | 0.03 -0.07 -0.10 | 0.00 0.01 | 2.02 2.05"]}, "curves_in_HSE06": {"columns": "x | Q in u½Å | the cell's energy in eV above its own minimum, of Be_Ga–Cl_O(+2) | of Be_Ga–Cl_O(+1). Brackets mark a point that the curve leaves out, as one charge's electrons are changing their state there or before it, and a dash one that wasn't obtained.", "points": ["-0.33 | -1.39 | 2.665 | –", "-0.26 | -1.10 | 1.450 | –", "-0.18 | -0.78 | 0.628 | –", "-0.13 | -0.55 | 0.278 | (3.863)", "0.00 | 0.00 | 0.000 | 2.967", "0.17 | 0.71 | 0.276 | 1.746", "0.33 | 1.43 | 0.825 | 0.926", "0.50 | 2.14 | 1.344 | 0.447", "0.67 | 2.86 | 1.632 | 0.185", "0.83 | 3.57 | (1.704) | 0.048", "1.00 | 4.28 | (1.679) | 0.000", "1.29 | 5.53 | (1.768) | 0.212", "1.47 | 6.31 | (2.117) | 0.642", "1.66 | 7.13 | (2.903) | 1.454", "1.84 | 7.87 | (4.167) | 2.674"]}, "host_crystal": {"primitive_cell_Å": ["0.0000 3.0398 0.0000", "-1.3888 0.0000 5.6410", "6.1283 -1.5199 0.0022"], "supercell_matrix": [[-2, -2, -1], [-4, 1, 0], [1, -1, -2]], "nearest_image_Å": 12.6, "means_over_directions_in_r²SCAN": {"optical_permittivity": 3.78, "static_permittivity": 11.0, "mean_longitudinal_optical_phonon_meV": 80}, "masses_of_one_band_and_valley_in_HSE06": {"electron": {"density_of_states": 0.27, "harmonic_mean": 0.27}, "hole": {"density_of_states": 3.7, "harmonic_mean": 3.6}}}, "notes_on_the_results": {"notes_with_values_in_HSE06_unless_they_name_another_method": ["In the search for starts Be_Ga–Cl_O(+2) had another spin within 0.1 eV, so its spin is undecided.", "At the other charge's structure Be_Ga–Cl_O(+2) has a lower electronic state than the one whose values are given: by 0.75 eV in HSE06 (net spin 0 μB), 1.26 eV in DD-r²SCAN (net spin 0 μB) and 1.41 eV in HISS (net spin 0 μB).", "This Be_Ga–Cl_O(+1) lies 0.26 eV above the lowest that was found at that charge, and so is metastable. The level between the two charges' lowest states is at 0.35 eV from the valence band's edge.", "In HSE06 the relaxation energy of Be_Ga–Cl_O(+2) is from a calculated point that the curves leave out, where the carrier has partly spread. The extended curve passes above it, at 2.45 eV, since the spreading lowers that point and the extension can overshoot.", "In HSE06, DD-r²SCAN, HISS and r²SCAN an atom moves by over 0.6 Å, so one straight vibration describes the change only roughly.", "In DD-r²SCAN the relaxation energy of Be_Ga–Cl_O(+2) is from a calculated point that the curves leave out, where the carrier has partly spread. The extended curve passes above it, at 2.82 eV, since the spreading lowers that point and the extension can overshoot.", "In HISS the relaxation energy of Be_Ga–Cl_O(+2) is from a calculated point that the curves leave out, where the carrier has partly spread. The extended curve passes above it, at 3.52 eV, since the spreading lowers that point and the extension can overshoot.", "In r²SCAN the level lies outside the gap, so one of the two charges would give up its carrier to a band."]}, "run_times": ["HSE06 relaxation and search for lower electronic states in our DFT code, 4 runs (170 atoms): 26 to 72 s each on one H100.", "HSE06 in our DFT code: both charges' relaxations, the points of both curves, and the searches for lower electronic states (170 atoms): 262 s on one H100.", "HSE06 relaxation of the perfect supercell, and band edges in the primitive cell, in our DFT code (170 atoms): 19 s on one H200.", "HSE06 electron–phonon couplings with the band edges in our DFT code (170 atoms): 89 s on one H100.", "DD-r²SCAN in our DFT code: both charges' relaxations, the points of both curves, and the searches for lower electronic states (170 atoms): 311 s on one H100.", "DD-r²SCAN relaxation of the perfect supercell, and band edges in the primitive cell, in our DFT code (170 atoms): 17 s on one H200.", "HISS in our DFT code: both charges' relaxations, the points of both curves, and the searches for lower electronic states (170 atoms): 388 s on one H100.", "HISS relaxation of the perfect supercell, and band edges in the primitive cell, in our DFT code (170 atoms): 51 s on one H200.", "r²SCAN in our DFT code: both charges' relaxations, the points of both curves, and the searches for lower electronic states (170 atoms): 1,926 s on 32 vCPUs (AMD EPYC 9755).", "r²SCAN relaxation of the perfect supercell, and band edges in the primitive cell, in our DFT code (170 atoms): 20 s on 32 vCPUs (AMD EPYC)."]}